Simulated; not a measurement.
{"formula": "YTiC2", "space_group": "P6_3/mmc", "property": "plasma frequency and Fermi velocity", "method": {"name": "r²SCAN", "program": "The DFT code and BoltzTraP2 26.3.1", "known_error": "In our tests on 28 metals, its plasma frequencies missed the measured ones by 13% in the median and were mostly too high, most of all in the magnets Fe and FeSn, at 1.7 and 2.6 times the measured."}, "notes": ["BoltzTraP2 interpolated the bands from 1064 irreducible k-points. The sums over the Fermi surface are at 300 K, without spin–orbit coupling. The plasma frequency is Drude's, unscreened. All electrons are taken to have one mean free path λ, which isn't calculated. Correlations that make electrons heavier are left out."], "structure": {"cell": {"a": 3.485, "c": 9.81}, "sites": [["Y", "2a", 0, 0, 0], ["Ti", "2c", "1/3", "2/3", 0.25], ["C", "4f", "1/3", "2/3", 0.6682]], "relaxed_in": "r²SCAN", "starting_structure": "a calculated one from the Open Quantum Materials Database"}, "values": {"plasma_frequency_eV": 3.76, "rms_fermi_velocity_1e5_m_per_s": 4.59, "resistivity_times_mean_free_path_1e-16_ohm_m2": 16.4, "lowest_plasma_frequency_eV": 3.34, "highest_plasma_frequency_eV": 4.49, "resistivity_times_mean_free_path_along_best_axis_1e-16_ohm_m2": 11.3, "resistivity_times_mean_free_path_along_worst_axis_1e-16_ohm_m2": 21.1}, "ground_state": {"method": "r²SCAN", "program": "dft", "energy_above_hull_meV_per_atom": 68, "magnetic_order": "none"}, "notes_on_the_results": {"notes": ["The plasma frequency is 3.34 eV in the ab plane and 4.49 along c, with a root mean square of 3.76. On their own k-mesh, these sums have 0.33 states per eV and atom at the Fermi level.", "The resistivity times λ is 21.1 × 10⁻¹⁶ Ω m² in the ab plane and 11.3 along c, with a harmonic mean of 16.4."]}, "run_times": {"this_property": ["r²SCAN single point with band energies, 2 runs (8 atoms, 484 k-points): 11 s (bands at 63 k-points) and 12 s (bands at 160 k-points) on 4 vCPUs (AMD EPYC).", "r²SCAN single point with band energies, 5 runs (8 atoms, 484 k-points): from 6 s (bands at 420 k-points) to 11 s (bands at 1,064 k-points) on 16 vCPUs (AMD EPYC), summing to 41 s.", "BoltzTraP2, band interpolation and Boltzmann transport, 4 runs (8 atoms): from 4 s (4 bands, 160 irreducible k-points) to 10 s (5 bands, 1,064 irreducible k-points) on 4 vCPUs (AMD EPYC), summing to 25 s.", "Together these used 14 vCPU-minutes."]}}